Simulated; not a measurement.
{"formula": "LaCeAg2O2Se2", "space_group": "P4mm", "property": "orbital make-up of the electronic states", "method": {"name": "r²SCAN, with Löwdin's projections of the states", "program": "our DFT code", "known_error": "In our tests on 61 crystals, our DFT code and VASP agreed within 0.05 eV on a centre and 1 point on a share nine times in ten, but another choice of orbitals often changes a share by 10 to 60% of itself, and typically moves a centre by 0.1 eV, or by 0.3 for an early metal's d and 0.7 for a metal's p."}, "notes": ["Our DFT code projects the states on free atoms' orbitals, made orthogonal by Löwdin's method, and our own script averages over energy, so counts and shares are approximate.", "A shell's centre is the mean energy of the middle 80% of its filled states, over all its element's atoms, and its marks are the means around their 10% and 90% points. Its count includes its share of the bonds, so a formally empty shell has one too.", "What a shell has below the lowest energy that is counted, as in the 2s bands of N, O and F, is left out, so its count can be short.", "Energies are from the valence-band top, and states are counted down to −12 eV. A shell may have gaps between its marks, so its centre is a mean and needn't be a level. Weight in a distant band can pull a mark far out, and the centre too.", "The shares of the highest filled and the lowest empty state are means over any states that are degenerate with them. Those within 0.3 eV can differ, since a flatter band nearby can outweigh that state.", "The d shells of La and Ce are wide enough to take in part of the neighbours' states, so their weight in the filled states can be too high.", "The f shell of La is empty in the free atom, so its count is mixed in from other states, and its weight in the filled states depends much on the projection.", "These states are calculated without spin–orbit coupling, which would split Ce 4f and Se 4p.", "The remaining notes are on the crystal's structure and ground state.", "r²SCAN leaves the 4f electron of trivalent Ce at the Fermi level, which can make an insulator a metal. A partly filled 4f shell has several states in r²SCAN, and a calculation can end in one that is up to 0.1 eV per atom above the lowest.", "Beside the open 4f shell of trivalent Ce, Eu or Yb, the gap in r²SCAN usually opens at the 4f levels, and was 4 to 8 times too narrow in our tests on five oxides.", "r²SCAN can choose the wrong magnetic order, or give one to a crystal that really has none."], "caution": "Some of these results are doubtful; see the notes after them.", "values": {"filled_shells": {"Ag 4d": {"electrons_per_atom": 9.8, "centre_eV": -5.25, "lower_mark_eV": -6.3, "upper_mark_eV": -3.5}, "La 5d": {"electrons_per_atom": 1.3, "centre_eV": -4.85, "lower_mark_eV": -5.9, "upper_mark_eV": -3.0}, "La 4f": {"electrons_per_atom": 0.2, "centre_eV": -3.97, "lower_mark_eV": -5.2, "upper_mark_eV": -2.3}, "Ce 5d": {"electrons_per_atom": 1.2, "centre_eV": -4.85, "lower_mark_eV": -5.9, "upper_mark_eV": -3.0}, "Ce 4f": {"electrons_per_atom": 1.2, "centre_eV": -0.46, "lower_mark_eV": -4.0, "upper_mark_eV": 0.0}, "O 2p": {"electrons_per_atom": 4.7, "centre_eV": -4.59, "lower_mark_eV": -5.4, "upper_mark_eV": -3.6}, "Se 4p": {"electrons_per_atom": 4.8, "centre_eV": -3.86, "lower_mark_eV": -6.2, "upper_mark_eV": -2.1}}, "shares_within_0.3_eV_of_the_valence_band_top_percent": {"Ce 4f": 97, "Ce 5d": 1, "O 2p": 1}, "shares_within_0.3_eV_of_the_conduction_band_bottom_percent": {"Se 4p": 26, "Ce 4f": 2, "Ce 5d": 2, "O 2p": 1, "La 5d": 1, "La 4f": 1, "the rest": 66}, "shares_of_the_highest_filled_state_percent": {"Ce 4f": 96, "Ce 5d": 2, "O 2p": 1}, "shares_of_the_lowest_empty_state_percent": {"Se 4p": 23, "Ce 5d": 1, "Ce 4f": 1, "La 5d": 1, "La 4f": 1, "the rest": 73}}, "structure": {"cell": {"a": 4.111, "c": 9.4}, "sites": [["Ag", "2c", 0.5, 0, 0], ["La", "1a", 0, 0, 0.3736], ["Ce", "1b", 0.5, 0.5, 0.6286], ["O", "2c", 0.5, 0, 0.5035], ["Se", "1a", 0, 0, 0.8029], ["Se", "1b", 0.5, 0.5, 0.199]], "relaxed_in": "r²SCAN", "starting_structure": "a calculated one from the Open Quantum Materials Database"}, "ground_state": {"method": "r²SCAN", "program": "our DFT code", "energy_above_hull_meV_per_atom": 15, "magnetic_order": "antiferromagnetic", "kind_of_order_is_decided_in_this_method": false}, "notes_on_the_results": {"notes": ["The rest of the states lies in shells that aren't named, such as most elements' outer s, or in no orbital, as between the atoms. At the conduction-band bottom it is so large that the named shells are a poor description. Most metals' empty p shells aren't projected on, so their neighbours' counts and shares take in part of that weight.", "The remaining notes are on the crystal's structure and ground state.", "The magnetic order is undecided, since the states that were compared may fill their orbitals differently."]}, "run_times": {"this_property": ["Our DFT code, r²SCAN single point with density of states (16 atoms, 112 k-points, 896-point k-mesh for the density of states, spin-polarised): 4.6 min on 16 vCPUs (Intel Xeon)."]}}